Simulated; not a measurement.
{"formula": "Rb2CrSnBr6", "space_group": "I4/mmm", "property": "relaxed structure and formation energy", "method": {"name": "r²SCAN+U+rVV10 (U = 1 eV on Cr)", "program": "dft", "known_error": "On oxides and halides with a U in our tests, it missed measured formation enthalpies by 0.03 eV per atom and volumes by 2% on average. Its competing phases and elements may have used any of our builds. Put on one zero, their energies agreed within 0.13 meV per atom in nine of ten, but about one magnetic run in fifty ended in another state."}, "notes": ["A learned potential took the relaxation's first steps, and DFT finished it. No distortion of lower symmetry was looked for, except any that an order of spins or orbitals brings, so the crystal may be unstable against one.", "The values with spin–orbit coupling rest on a further run, with no atom moved and the spins started along c. All the others leave it out.", "The hull is built from a list of measured and predicted phases of these elements, in the same method. Most of those were relaxed by a learned potential and then loosely by DFT, which in a few left the potential's cell as it was.", "The energies of the metals with a U, and of O₂, F₂ and Cl₂, each have a shift that is fitted to measured formation enthalpies.", "The states at the Fermi level are averaged over about 0.1 eV.", "A label such as Br1 counts that element's sites, in the structure's order.", "The formation energy is relative to bcc Rb, Cr's fitted energy, grey Sn and solid Br₂.", "Our list of phases has no other structure of this formula, so none was compared.", "r²SCAN+U+rVV10 can choose the wrong magnetic order, or give one to a crystal that really has none.", "With a U, an order of the d orbitals can distort a crystal far more than it really does."], "caution": "Some of these results are doubtful; see the notes after them.", "structure": {"cell": {"a": 7.822, "c": 10.86}, "sites": [["Rb", "4d", 0, 0.5, 0.25], ["Cr", "2a", 0, 0, 0], ["Sn", "2b", 0, 0, 0.5], ["Br", "4e", 0, 0, 0.2352], ["Br", "8h", 0.2409, 0.2409, 0]], "relaxed_in": "r²SCAN+U+rVV10 (U = 1 eV on Cr)", "before_relaxation": {"source": "a calculated one from the Open Quantum Materials Database", "space_group": "Fm-3m", "cell": {"a": 11.097}, "sites": [["Rb", "8c", 0.25, 0.25, 0.25], ["Cr", "4a", 0, 0, 0], ["Sn", "4b", 0.5, 0.5, 0.5], ["Br", "24e", 0.2369, 0, 0]]}}, "values": {"formation_energy_eV_per_atom": -1.314, "energy_above_hull_meV_per_atom": 54, "band_gap_eV": 0.0, "states_at_fermi_level_per_eV_per_atom": 0.14, "unenhanced_sommerfeld_coefficient_mJ_per_K2_per_mol_of_atoms": 0.34, "density_g_per_cm3": 4.1, "volume_Å3_per_atom": 33.22, "magnetic_order": "antiferromagnetic", "kind_of_order_is_decided_in_this_method": true, "net_moment_μB_per_formula_unit": 0.0, "formation_energy_with_spin_orbit_eV_per_atom": -1.309, "band_gap_with_spin_orbit_eV": 0.0, "states_at_fermi_level_with_spin_orbit_per_eV_per_atom": 0.14, "dimensions_of_bonding": 3, "is_polar": false, "nearest_neighbours_Å": {"Cr–Br": 2.55, "Sn–Br": 2.87, "Rb–Br": 3.88}, "neighbours": {"Rb": "12 Br (8 at 3.88 and 4 at 3.91 Å) [RbBr₁₂ cuboctahedron]", "Cr": "6 Br (2 at 2.55 and 4 at 2.66 Å) [CrBr₆ octahedron]", "Sn": "6 Br (4 at 2.87 and 2 at 2.88 Å) [SnBr₆ octahedron]", "Br1": "1 Cr at 2.55 Å, 1 Sn at 2.88 Å (Cr–Br–Sn 180°) and 4 Rb at 3.91 Å", "Br2": "1 Cr at 2.66 Å, 1 Sn at 2.87 Å (Cr–Br–Sn 180°) and 4 Rb at 3.88 Å"}, "lowest_mixture_of_other_formulas": [{"formula": "RbCrBr3", "space_group": "C2/c", "share_of_atoms": 0.5, "formation_energy_eV_per_atom": -1.401, "structure_is_by_analogy": true}, {"formula": "Rb3Sn2Br7", "space_group": "P2_1/c", "share_of_atoms": 0.3, "formation_energy_eV_per_atom": -1.453, "structure_is_by_analogy": true}, {"formula": "RbSn2Br5", "space_group": "I4/mcm", "share_of_atoms": 0.2, "formation_energy_eV_per_atom": -1.161, "structure_is_from": "the Materials Project"}], "energy_above_that_mixture_meV_per_atom": 54}, "notes_on_the_results": {"notes": ["The crystal's relaxation began in space group Fm-3m with 10 atoms in the primitive cell, and didn't keep that symmetry.", "Through its 6 Br, Cr shares corners with 6 Sn. Through its 6 Br, Sn shares corners with 6 Cr. That count leaves out Rb.", "Against the structure on which the magnetic orders were first compared, the lowest one's relaxation strains the crystal by up to 1.1% and shifts atoms by up to 0.04 Å.", "Occupations of the d shells' natural orbitals, out of 1 for each spin, with U = 1 eV on Cr: Cr, majority 0.99 × 3, 0.89, 0.45 and minority 0.14, 0.11, 0.04 × 3.", "The electrons with a U may settle in several states, and this is the lowest that a search found in this cell. The orbitals with a U have less symmetry than the starting structure, and the atoms were free to follow.", "It has no gap, as the valence and conduction bands overlap, by at least 0.63 eV.", "With spin–orbit coupling it has no gap, as the valence and conduction bands overlap by at least 0.52 eV. Without it there is none, as they overlap by at least 0.63 eV. The two overlaps come from different k-points, so a change in them needn't all be the coupling's.", "The crystal comes out as a metal with its U, which suits insulators: a U favours moments, and an order of charges or orbitals that would open a gap can be missed."]}, "run_times": {"relaxation_and_ground_state": ["The learned potential PET-OMat, first guess at the structure, which DFT may not use (10 atoms): 8 s on 4 vCPUs (AMD EPYC).", "r²SCAN+U+rVV10 single point, 21 runs (spin-polarised): from 8 s to 53 s (both of those: 10 atoms, 3×3×3 k-mesh) on 4 vCPUs (Intel Xeon), summing to 6.5 min.", "r²SCAN+U+rVV10 single point, 6 runs (20 atoms, 32 k-points, spin-polarised, light settings): 7 to 24 s each on 16 vCPUs (Intel Xeon), summing to 77 s.", "r²SCAN+U+rVV10 search for the lowest filling of the orbitals, 3 runs (spin-polarised, light settings): from 45 s (20 atoms, 4 k-points) to 2.2 min (10 atoms, 2×2×2 k-mesh) on 4 vCPUs (Intel Xeon), summing to 4.3 min.", "r²SCAN+U+rVV10 relaxation (10 atoms, 5×5×5 k-mesh, spin-polarised, 6 steps): 45 s on 16 vCPUs (Intel Xeon).", "r²SCAN+U+rVV10 relaxation (20 atoms, 150 k-points, spin-polarised, 8 steps): 37 min on 32 vCPUs (Intel Xeon).", "r²SCAN+U+rVV10 single point (40 atoms, 16 k-points, spin-polarised, light settings): 29 s on 16 vCPUs (Intel Xeon).", "r²SCAN+U+rVV10 relaxation, 13 runs (spin-polarised): from 13 s (10 atoms, 432 k-points, 3 steps) to 93 s (20 atoms, 216 k-points, 3 steps) on 16 vCPUs (Intel Xeon), summing to 7.8 min.", "r²SCAN+U+rVV10 single point with band energies, 2 runs (20 atoms, 216 k-points, spin-polarised): 37 s (bands at 8 k-points) and 77 s (bands at 56 k-points) on 16 vCPUs (Intel Xeon).", "r²SCAN+U+rVV10 single point with density of states (20 atoms, 32 k-points, 256-point k-mesh for the density of states, spin-polarised): 35 s on 16 vCPUs (Intel Xeon).", "r²SCAN+U+rVV10+SOC single point with density of states (20 atoms, 32 k-points, 256-point k-mesh for the density of states): 93 s on 16 vCPUs (Intel Xeon).", "r²SCAN+U+rVV10+SOC single point with band energies (20 atoms, 32 k-points, bands at 10 k-points): 58 s on 16 vCPUs (Intel Xeon).", "Together these used 25 vCPU-hours."]}}